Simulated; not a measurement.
{"material": "amorphous SiO₂/largely crystalline HfO₂ with an oxide layer of 50% Dy and 50% Ra, at 3.6×10¹⁴ cations/cm²", "family": "thinner and thicker dipole layers between amorphous silica and largely crystalline hafnia", "design": {"dopant": "Ra", "codopant": "Dy", "share": 50, "cations": 4}, "added_cations_1e14_per_cm2": {"Dy": 1.81, "Ra": 1.81}, "method": "Learned potentials made this structure. NEP89 quenched the two films, and PET-MAD relaxed them, and then, with every mass set to 25 u, melted the middle of the stack at 5000 K, held it at 3200 K for 4.5 ps, cooled it to 1400 K in 9 ps and then to 100 K, and relaxed it. r²SCAN in our DFT code at 500 eV (PAW, Γ point, dipole correction) then relaxed it for up to 12 steps, towards 0.12 eV/Å. Atoms tagged 0 stayed where the potentials put them, and those tagged 2 moved as one body. The undoped stacks' and crystalline oxides' values were calculated beforehand in our DFT code, with the same PAW files. A threshold shift is the vacuum step of a blank, which is the same stack with a layer of HfO₂, less this stack's. The learned potential is poor for open 4f shells, so it melted Y in place of Dy, and only the DFT relaxation tells the two apart. There Dy is trivalent, with its 4f electrons held in the core, so their levels are left out of the gap. The blank's layer has as many cations as this one. What HSE06 adds to the blank is taken from a blank with eight. No cell was tested for whether bonds still join the silica to the hafnia.", "check_against_measurements": "At this dose the method failed its check. With La, Al and Y, mean shifts from the blank were 0.165 V off, where predicting no shift gives 0.166, though the three came out in the measured order. From the stack with no layer, which wasn't the check's zero, they were 0.05 V off. The measured values were interpolated or scaled from other doses, and the other elements and quantities are unchecked at this one. Measured with Dy alone, in other stacks: about −0.25 V from a 1 nm cap, of which an unknown share reached the interface (Van Elshocht et al., Journal of Vacuum Science and Technology B 27, 209, 2009). No measured shift was compared for Ra.", "limits": "There is no silicon channel, gate metal or fixed charge, and the layer was put at the interface by hand. The potentials have no explicit long-range electrostatics. PET-MAD's energies favour large dipoles more than r²SCAN's do, so it probably exaggerates differences between layers. The slab's free faces can set its gap. The melt's height is fixed by an assumed volume for each oxide, which the added thickness mostly repeats.", "note": "This is one small glass. Its step scatters from glass to glass by 0.6 to 1.2 V, depending on the layer, so only the mean of many is a prediction. A state's shares are as our DFT code divides it among the atoms, and another division would give other shares.", "caution": "Some of these results are doubtful; see the notes after them.", "zero_of_the_shifts": "The blank only adds HfO₂ to HfO₂, which should shift nothing, yet its vacuum step lies 0.21 ± 0.05 V from that of the stack with no layer, for an unknown cause. So the zero of these shifts is unsure by about that much, and those from the blank were mostly more negative than the measured ones.", "threshold_shift_of_all_cells_V": {"mean": -0.518, "standard_error": 0.079, "cells": 128, "mean_from_the_stack_with_no_layer": -0.305}, "r2SCAN": {"vacuum_step_hafnia_less_silica_eV": -0.847, "slab_gap_eV": 4.601, "highest_filled_state_shares": {"O": 0.95, "Si": 0.0, "Hf": 0.05, "Dy": 0.0, "Ra": 0.0}, "lowest_empty_state_shares": {"O": 0.41, "Si": 0.0, "Hf": 0.58, "Dy": 0.0, "Ra": 0.0}, "threshold_shift_V": -0.991, "largest_force_left_eV_per_angstrom": 0.079, "dopants": {"Dy": {"effective_coordination_number": 4.49, "oxygen_bond_angstrom": 2.21, "share_of_its_oxygens_on_Si": 0.5, "share_of_its_oxygens_on_Hf": 0.5}, "Ra": {"effective_coordination_number": 5.94, "oxygen_bond_angstrom": 2.768, "share_of_its_oxygens_on_Si": 0.45, "share_of_its_oxygens_on_Hf": 0.64}}, "Si_O_Si_bridges": 45, "oxygens_on_one_Si": 6, "O_O_bonds": 0}, "structure_from_the_learned_potentials": {"cell_angstrom": [10.5, 10.5, 28.0], "elements": "O Si Si O O Si Si O O Si O O O O O O Si Si O O O O O Si O O O O O Si O O Si Si Si O O O O O Si O Si O O Si O Si O O O O O O Si Si Si O Si O Si O O O O O Si Si Si O O O O O O O Hf O O Hf Hf O Hf O Hf O O Hf O O O Hf O O Hf O Hf O O Hf O O O O Hf O O O Hf Hf O O O Hf O Hf O Hf O O O Hf O Hf O Hf O O O Hf O O Hf O O Hf O Hf O O O Hf O O O Dy O Dy O Ra O O Ra", "tags": "011101101001001000001100111100000101100011010011010001100011010011011000122121121211212112122221111211222212211222212111211221121211122122112122111111111", "positions_angstrom": [[3.617, 1.126, 7.344], [9.848, 2.877, 11.138], [8.104, 2.185, 13.478], [9.041, 1.678, 10.376], [2.63, 7.328, 5.517], [6.869, 5.794, 11.578], [1.638, 1.164, 10.596], [6.095, 4.151, 5.754], [8.366, 9.476, 15.225], [1.507, 3.139, 6.14], [9.418, 0.23, 5.971], [1.896, 8.243, 9.97], [2.141, 4.634, 5.901], [0.182, 6.115, 5.963], [5.994, 2.834, 10.157], [10.441, 2.784, 5.808], [6.279, 2.517, 5.944], [1.749, 6.162, 6.293], [7.219, 9.412, 6.823], [8.988, 1.961, 7.894], [2.134, 10.445, 11.576], [9.086, 3.219, 12.542], [2.459, 2.173, 5.243], [8.832, 9.543, 6.924], [4.241, 2.665, 12.413], [4.212, 8.849, 10.753], [9.873, 6.751, 11.15], [2.431, 8.152, 12.672], [9.32, 8.074, 6.527], [2.61, 7.685, 8.613], [4.846, 8.746, 6.284], [6.202, 2.205, 7.543], [6.778, 5.261, 6.745], [9.305, 9.843, 13.98], [9.443, 6.507, 6.899], [0.664, 0.762, 9.382], [6.084, 4.506, 12.163], [1.699, 2.822, 7.735], [9.465, 6.393, 8.53], [7.808, 2.2, 5.492], [9.292, 7.162, 12.634], [5.732, 6.801, 11.038], [3.26, 8.761, 6.06], [10.084, 4.23, 10.253], [5.09, 1.649, 5.228], [9.194, 1.832, 6.269], [2.946, 1.736, 9.881], [2.657, 8.855, 11.285], [9.324, 9.931, 8.422], [7.822, 5.398, 10.353], [3.969, 6.852, 8.926], [2.619, 8.9, 7.538], [6.53, 4.688, 8.244], [8.951, 0.82, 13.408], [5.659, 2.92, 11.757], [3.077, 2.262, 8.371], [6.088, 8.315, 7.19], [6.265, 6.781, 6.7], [9.37, 5.707, 10.01], [0.837, 2.237, 11.555], [3.602, 1.123, 5.713], [6.75, 2.044, 12.616], [8.343, 5.433, 6.4], [1.749, 6.509, 7.901], [7.981, 2.789, 14.967], [10.306, 6.656, 13.779], [5.746, 3.326, 8.621], [9.585, 0.932, 9.016], [5.007, 7.691, 9.92], [5.972, 8.356, 8.823], [3.092, 10.142, 5.21], [4.138, 3.494, 8.471], [2.87, 9.595, 15.307], [0.257, 7.853, 20.766], [0.306, 9.604, 22.721], [9.363, 6.058, 19.062], [1.671, 9.603, 21.246], [9.469, 7.413, 16.953], [0.404, 9.89, 14.305], [6.92, 2.596, 21.265], [0.119, 7.802, 18.577], [5.509, 0.851, 20.776], [7.917, 2.618, 17.249], [3.885, 0.947, 17.115], [9.512, 4.347, 22.357], [1.717, 7.866, 17.102], [8.364, 9.6, 22.786], [10.466, 4.313, 18.71], [3.858, 4.239, 17.078], [8.031, 4.346, 20.978], [6.617, 4.432, 17.083], [6.92, 6.097, 21.264], [3.107, 9.601, 22.781], [8.366, 6.1, 22.786], [1.671, 2.602, 21.244], [4.213, 9.394, 18.49], [5.536, 7.894, 18.713], [2.42, 2.515, 15.203], [6.647, 0.861, 17.084], [6.923, 9.598, 21.26], [1.395, 9.607, 19.07], [9.316, 2.632, 18.831], [5.55, 2.596, 22.737], [5.505, 4.346, 20.778], [1.67, 6.103, 21.246], [2.786, 7.853, 20.962], [9.406, 9.52, 18.6], [8.035, 7.848, 20.973], [9.51, 7.849, 22.356], [5.291, 4.334, 18.614], [6.671, 6.068, 19.153], [5.506, 7.842, 20.778], [8.365, 2.596, 22.79], [9.512, 0.85, 22.355], [5.551, 6.095, 22.737], [2.62, 9.792, 17.315], [0.255, 4.352, 20.765], [5.307, 0.878, 18.607], [1.328, 0.874, 17.134], [6.841, 7.841, 17.18], [0.307, 2.602, 22.722], [2.647, 2.556, 17.391], [4.145, 2.619, 18.914], [4.253, 4.35, 22.359], [5.55, 9.599, 22.727], [2.583, 5.917, 17.281], [1.417, 6.083, 19.049], [2.789, 0.85, 20.96], [1.376, 2.586, 19.09], [4.254, 7.849, 22.359], [9.146, 0.981, 17.009], [6.686, 9.668, 19.105], [10.451, 0.854, 18.62], [2.784, 4.355, 20.962], [0.306, 6.1, 22.723], [7.966, 9.726, 17.151], [0.26, 0.856, 20.764], [4.255, 0.849, 22.357], [1.301, 4.293, 17.163], [2.571, 6.004, 15.276], [8.037, 0.849, 20.97], [8.039, 6.101, 17.554], [3.108, 2.602, 22.773], [3.108, 6.103, 22.778], [9.147, 4.412, 17.012], [2.198, 0.686, 14.094], [6.661, 2.627, 19.0], [1.558, 7.856, 14.607], [4.249, 6.344, 18.354], [0.084, 4.22, 14.757], [9.087, 8.765, 12.76], [7.798, 6.436, 12.754], [4.595, 4.214, 14.552]]}, "structure_after_r2SCAN": {"cell_angstrom": [10.5, 10.5, 28.0], "elements": "O Si Si O O Si Si O O Si O O O O O O Si Si O O O O O Si O O O O O Si O O Si Si Si O O O O O Si O Si O O Si O Si O O O O O O Si Si Si O Si O Si O O O O O Si Si Si O O O O O O O Hf O O Hf Hf O Hf O Hf O O Hf O O O Hf O O Hf O Hf O O Hf O O O O Hf O O O Hf Hf O O O Hf O Hf O Hf O O O Hf O Hf O Hf O O O Hf O O Hf O O Hf O Hf O O O Hf O O O Dy O Dy O Ra O O Ra", "tags": "011101101001001000001100111100000101100011010011010001100011010011011000122121121211212112122221111211222212211222212111211221121211122122112122111111111", "positions_angstrom": [[3.617, 1.126, 7.344], [9.864, 2.866, 11.076], [8.164, 2.177, 13.352], [9.041, 1.659, 10.353], [2.63, 7.328, 5.517], [6.898, 5.775, 11.536], [1.645, 1.144, 10.577], [6.095, 4.151, 5.754], [8.423, 9.496, 14.992], [1.507, 3.139, 6.14], [9.418, 0.23, 5.971], [1.884, 8.251, 9.946], [2.141, 4.634, 5.901], [0.182, 6.115, 5.963], [6.021, 2.81, 10.127], [10.441, 2.784, 5.808], [6.279, 2.517, 5.944], [1.749, 6.162, 6.293], [7.219, 9.412, 6.823], [8.988, 1.961, 7.894], [2.153, 10.426, 11.548], [9.092, 3.271, 12.446], [2.459, 2.173, 5.243], [8.832, 9.543, 6.924], [4.267, 2.609, 12.35], [4.22, 8.854, 10.723], [9.929, 6.675, 11.123], [2.468, 8.066, 12.595], [9.32, 8.074, 6.527], [2.61, 7.685, 8.613], [4.846, 8.746, 6.284], [6.202, 2.205, 7.543], [6.778, 5.261, 6.745], [9.398, 9.876, 13.786], [9.443, 6.507, 6.899], [0.673, 0.743, 9.358], [6.134, 4.478, 12.122], [1.699, 2.822, 7.735], [9.465, 6.393, 8.53], [7.808, 2.2, 5.492], [9.317, 7.175, 12.567], [5.747, 6.768, 10.99], [3.26, 8.761, 6.06], [10.12, 4.186, 10.149], [5.09, 1.649, 5.228], [9.194, 1.832, 6.269], [2.953, 1.712, 9.865], [2.666, 8.84, 11.252], [9.324, 9.931, 8.422], [7.851, 5.357, 10.321], [3.969, 6.852, 8.926], [2.619, 8.9, 7.538], [6.53, 4.688, 8.244], [9.038, 0.841, 13.193], [5.688, 2.891, 11.722], [3.077, 2.262, 8.371], [6.088, 8.315, 7.19], [6.265, 6.781, 6.7], [9.397, 5.664, 9.982], [0.847, 2.235, 11.508], [3.602, 1.123, 5.713], [6.782, 2.005, 12.553], [8.343, 5.433, 6.4], [1.749, 6.509, 7.901], [8.075, 2.742, 14.843], [10.273, 6.694, 13.759], [5.746, 3.326, 8.621], [9.592, 0.922, 9.007], [5.012, 7.685, 9.913], [5.972, 8.356, 8.823], [3.092, 10.142, 5.21], [4.138, 3.494, 8.471], [2.971, 9.518, 15.146], [0.37, 7.836, 20.531], [0.418, 9.587, 22.486], [9.462, 6.076, 18.786], [1.784, 9.585, 21.011], [9.402, 7.628, 16.811], [0.489, 9.936, 14.142], [7.033, 2.579, 21.03], [0.184, 7.83, 18.389], [5.622, 0.834, 20.541], [8.017, 2.566, 17.01], [3.979, 0.906, 16.898], [9.625, 4.33, 22.122], [1.724, 7.852, 16.907], [8.477, 9.583, 22.551], [10.538, 4.306, 18.473], [3.914, 4.244, 16.918], [8.144, 4.328, 20.743], [6.672, 4.418, 16.827], [7.033, 6.08, 21.029], [3.22, 9.584, 22.546], [8.479, 6.083, 22.551], [1.784, 2.584, 21.009], [4.319, 9.381, 18.293], [5.619, 7.869, 18.476], [2.526, 2.507, 15.048], [6.756, 0.818, 16.862], [7.036, 9.581, 21.025], [1.508, 9.588, 18.864], [9.42, 2.614, 18.589], [5.663, 2.579, 22.502], [5.618, 4.328, 20.543], [1.783, 6.086, 21.011], [2.899, 7.836, 20.727], [9.511, 9.545, 18.481], [8.148, 7.831, 20.738], [9.623, 7.832, 22.121], [5.391, 4.308, 18.378], [6.788, 6.051, 18.909], [5.619, 7.824, 20.543], [8.478, 2.578, 22.555], [9.625, 0.832, 22.12], [5.664, 6.077, 22.502], [2.724, 9.765, 17.132], [0.368, 4.334, 20.53], [5.428, 0.84, 18.362], [1.43, 0.824, 16.905], [6.837, 7.796, 16.895], [0.42, 2.585, 22.487], [2.75, 2.529, 17.184], [4.266, 2.578, 18.683], [4.366, 4.333, 22.124], [5.662, 9.581, 22.492], [2.644, 5.896, 17.107], [1.5, 6.071, 18.848], [2.902, 0.833, 20.725], [1.477, 2.558, 18.868], [4.366, 7.832, 22.124], [9.247, 0.917, 16.809], [6.81, 9.616, 18.868], [10.556, 0.848, 18.399], [2.897, 4.337, 20.727], [0.419, 6.083, 22.488], [8.115, 9.62, 16.956], [0.372, 0.839, 20.529], [4.368, 0.832, 22.122], [1.378, 4.269, 16.964], [2.578, 6.004, 15.112], [8.15, 0.831, 20.735], [8.104, 6.099, 17.302], [3.221, 2.584, 22.538], [3.221, 6.086, 22.543], [9.224, 4.425, 16.79], [2.359, 0.665, 13.996], [6.768, 2.617, 18.764], [1.553, 7.854, 14.517], [4.328, 6.346, 18.142], [0.303, 4.176, 14.542], [9.198, 8.791, 12.561], [7.806, 6.492, 12.675], [4.644, 4.323, 14.431]]}, "notes_on_the_results": {"known_limit": "Where our DFT code holds a lanthanide's 4f shell in the core, it uses pslibrary's PAW files with an added f projector. That projector was set by agreement with VASP, so a repeat in VASP isn't wholly independent. "}, "run_times": ["melt and quench of 2 cells with the learned potential PET-MAD, 64 runs (153 atoms): 2,595 to 5,361 s each on 4 vCPUs (AMD EPYC, Intel Xeon).", "r²SCAN relaxation in our DFT code, 128 runs (153 atoms): 208 to 2,687 s each on 16 vCPUs (AMD EPYC, Intel Xeon).", "HSE06 single point in our DFT code, 4 runs (153 atoms): 413 to 945 s each on 16 vCPUs (AMD EPYC, Intel Xeon)."]}